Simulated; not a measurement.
{"formula": "Cs2KMnAs2", "space_group": "Ibam", "property": "band gap", "method": {"name": "HSE06, without phonons or spin–orbit coupling", "program": "dft", "known_error": "In our tests HSE06 and r²SCAN disagreed on which magnets are half-metals, as on Co₂MnSi and Co₂FeSi, and we have no test of one spin's gap against measurement."}, "notes": ["The run keeps the crystal's symmetry, so it could miss a gap that needs orbitals or charges to order.", "HSE06 exaggerates a metal's splitting of the spins, and can make a half-metal of one that really has no such gap, or no moments.", "The remaining notes are on the crystal's structure and ground state.", "r²SCAN+rVV10 can give a metal moments that are too large, or that the real one lacks, and can choose the wrong order."], "caution": "The crystal's structure or ground state is in some doubt; see the notes after the results.", "structure": {"cell": {"a": 7.728, "b": 15.503, "c": 6.833}, "sites": [["Cs", "8j", 0.2449, 0.3221, 0], ["K", "4a", 0, 0, 0.25], ["Mn", "4b", 0.5, 0, 0.25], ["As", "8j", 0.1798, 0.5824, 0]], "relaxed_in": "r²SCAN+rVV10", "starting_structure": "a calculated one from the Alexandria database"}, "values": {"band_gap_eV": 0.0, "gap_of_one_spin_eV": 1.92}, "ground_state": {"method": "r²SCAN+rVV10", "program": "dft", "energy_above_hull_meV_per_atom": 52, "band_gap_eV": 0.0, "magnetic_order": "ferromagnetic", "kind_of_order_is_decided_in_this_method": false}, "notes_on_the_results": {"notes": ["The valence and conduction bands overlap, by at least 0.45 eV.", "It is a half-metal in HSE06: the minority spin has a gap of 1.92 eV, with the Fermi level about 0.7 eV above the gap's lower edge.", "In r²SCAN+rVV10 it is a half-metal too.", "The remaining notes are on the crystal's structure and ground state.", "The magnetic order is undecided, since the lowest states are too close to rank with confidence."]}, "run_times": {"this_property": ["HSE06 single point with band energies (12 atoms, 48 k-points, bands at 10 k-points, spin-polarised): 2.4 min on 16 vCPUs (Intel Xeon).", "HSE06 single point (12 atoms, 48 k-points, spin-polarised): 74 s on 16 vCPUs (Intel Xeon).", "Together these used 58 vCPU-minutes."]}}